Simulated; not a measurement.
{"film": "amorphous In–Ga oxide (In:Ga = 1:1)", "defect": "one added H", "method": "Plane-wave PAW DFT in VASP 6.6.1, with the potentials In_d, Ga_d_GW, Zn, O and H, at 450 eV, in a periodic amorphous cell of about 72 metal atoms, made self-consistent at the one k-point (¼, ¼, ¼). Each run begins with a rough one in PBEsol, which in a charged cell gives a BRMIX warning, as it starts from neutral atoms. Every run is a single point at a structure that r²SCAN relaxed in our DFT code, in a cell that a learned potential had quenched. A defect's structure is a minimum from a search about one site. It needn't be the lowest there, nor its charge the stable one. The cell has one defect for about 100 O, and a uniform background cancels any charge. Its O are matched to the perfect film's by the least movement, which also names any vacant site, and a distance from the defect is from the nearest of that site and its H. r²SCAN and LAK are meta-GGAs, and HSE06 is a screened hybrid. A quadrupole coupling, as NMR sees it, is C_Q = eQV_zz/h, where V_zz is the largest principal value in size of the electric field gradient at the nucleus, with the atoms at rest and no spin. η is that tensor's asymmetry, from 0 to 1, and near 1 the sign of C_Q means little. Q is 2.85783 for ²H, −25.58 for ¹⁷O, 772 for ¹¹⁵In, 107 for ⁷¹Ga and 122 for ⁶⁷Zn, in mb (Pyykkö, Mol. Phys. 116, 1328, 2018), the last good to 8%. The cores are frozen, so their polarisation is left out. The atoms described are any H, any hydroxyl's O, the nearest metal to any H on metal and, where electrons are trapped, the nearby metal or pair of metals whose spheres gain most s electrons in r²SCAN. Beside an H, those must also match the metals that hold the electrons in our DFT code. If that leaves no O or no metal, the most changed one is added, which is that within 4 Å whose 1s level the defect moves most, up or down. In, Ga and Zn count as bonded to O within 2.65, 2.35 and 2.5 Å, and to H within 2.45, 2.2 and 2.25, and H to O within 1.3.", "film's_making": "The film is modelled by 8 cubic, periodic and stoichiometric cells of 180 atoms, with no surface and no hydrogen of their own. A learned potential cooled each from a melt, at 10 K/ps from 1,900 to 700 K, at no pressure. r²SCAN relaxed the cells to zero pressure, though a cube keeps a shear stress of about 1 GPa, and aged them: it put a vacancy (neutral, and +2) or a proton at each O, or a hydride beside each metal atom, relaxed, undid that and relaxed again, and kept any form that was over 0.04 eV lower with no O–O or metal–metal bond. A wider search can still find lower ones. A sputtered or ALD film isn't made so, and its structure may differ.", "known_errors": "Against PySCF's r²SCAN with all electrons in 11 small molecules, the gradients at In, Ga and Zn were on average 10 to 12% too small with the usual potentials, and 2 to 4% with semicore ones, which free the next s and p shells. With either they were about 4% too small at O, and 3% too large at H. In four cells of amorphous InGaZnO₄, semicore potentials raised In's by 10%, Ga's by 9% and Zn's by 4%. No value here is corrected for that. In five defects' cells with the usual potentials, a cutoff of 600 eV or four k-points moved an element's in r²SCAN by under 1% on average. No larger cell was tried, and no second code has repeated a film.", "lab_check": "Against seven measured couplings of Zn, Ga and O in crystalline oxides and hydroxides, r²SCAN's median miss was 20%, which misses our bar of 15%, LAK's 20% and HSE06's 18%. r²SCAN's were 20 to 26% too small at three Ga, 43% at the one Zn, and up to 17% too large at three O. With semicore potentials, which we tried afterwards, its median miss was 18%. We found none at In or H, or in a film.", "series": "Quadrupole couplings: added H atoms in amorphous In–Ga oxide (In:Ga = 1:1)", "cell": {"name": "cell 1, site 163", "atoms_with_no_defect": "In36 Ga36 O108", "side_Å": 13.14, "film's_density_g/cm³": 6.02}, "charge": "+1", "hydrogen_is": "a hydroxyl", "atoms_within_4_Å_of_the_defect_or_described_below,_by_their_numbers_in_this_cell,_xyz_in_Å": "H 180: 0.00 0.00 0.00; O 75: -0.80 0.07 0.56; O 153: 1.77 -0.94 -0.31; O 163: 0.83 1.37 -1.44; In 30: 0.03 -0.60 2.63; In 7: -1.22 2.09 1.21; In 8: -2.52 0.05 -1.51; Ga 46: 2.20 -0.11 -1.96; O 87: -0.07 -2.50 1.58; O 76: -1.87 -1.95 -1.22; In 3: 2.89 0.46 0.82; In 2: -2.17 -2.08 1.01; O 96: 0.84 -0.97 -2.97; O 104: -0.14 1.50 2.90; Ga 42: 1.42 2.92 -0.55; O 144: -2.62 1.99 -0.57; In 6: 1.71 -2.84 0.48; O 121: 2.13 -0.49 2.54; O 170: 2.19 2.42 1.06; In 21: -0.18 -2.65 -2.20; Ga 53: -0.14 1.81 -2.95; O 136: -0.21 3.56 0.19; O 157: -3.63 -0.41 0.34; O 167: -1.56 0.71 -3.28; O 120: -2.10 -1.14 2.88; O 150: 3.50 1.14 -1.07", "nuclei": [{"nucleus": "²H of atom 180", "is": "a hydroxyl's H", "neighbours_(and_how_many_O_each_metal_has)": "nearest O at 0.980 and 2.03 Å; its O has In at 2.17 Å (5 O), In at 2.34 Å (6 O), In at 2.59 Å (7 O)", "C_Q_MHz": {"r²SCAN": 0.252, "LAK": 0.251, "HSE06": 0.253}, "η": {"r²SCAN": 0.05, "LAK": 0.05, "HSE06": 0.05}}, {"nucleus": "¹⁷O of atom 75", "is": "a hydroxyl's O", "neighbours_(and_how_many_O_each_metal_has)": "In at 2.17 Å (5 O), In at 2.34 Å (6 O), In at 2.59 Å (7 O); H at 0.980 Å", "from_the_defect_Å": 0.98, "in_the_perfect_film": "In at 2.08 Å (5 O), In at 2.14 Å (6 O), In at 2.18 Å (6 O)", "moved_from_there_Å": 0.3, "in_the_perfect_film_in_r²SCAN": {"C_Q_MHz": 4.43, "η": 0.33}, "C_Q_MHz": {"r²SCAN": -5.2, "LAK": -5.51, "HSE06": -5.18}, "η": {"r²SCAN": 0.07, "LAK": 0.06, "HSE06": 0.09}}, {"nucleus": "¹¹⁵In of atom 7", "is": "the most changed metal within 4 Å", "neighbours": "O at 2.05, 2.10, 2.17, 2.17 and 2.26 Å; nearest metal Ga at 3.27 Å", "from_the_defect_Å": 2.71, "in_the_perfect_film": "O at 2.07, 2.08, 2.12, 2.21 and 2.30 Å; nearest metal In at 3.18 Å", "moved_from_there_Å": 0.14, "in_the_perfect_film_in_r²SCAN": {"C_Q_MHz": -205, "η": 0.89}, "C_Q_MHz": {"r²SCAN": 206, "LAK": 205, "HSE06": 218}, "η": {"r²SCAN": 0.87, "LAK": 0.87, "HSE06": 0.88}}], "other_atoms_within_4_Å": {"columns": "the atom (and its neighbours), its distance from the defect in Å, C_Q in MHz in the perfect film in r²SCAN, the same here in r²SCAN, LAK and HSE06, and η here in r²SCAN", "rows": ["O 153 (In2Ga) 2.03 4.98 -3.73 -3.46 -3.92 0.91", "O 163 (Ga3) 2.16 4.65 4.18 3.95 4.32 0.26", "In 30 (6 O) 2.70 149 100 101 106 0.84", "In 8 (5 O) 2.94 82 82 82 85 0.90", "Ga 46 (5 O) 2.95 16.0 19.0 19.2 19.8 0.35", "O 87 (In3Ga) 2.96 1.45 1.42 1.23 1.61 0.60", "O 76 (In4) 2.96 1.36 1.38 1.23 1.52 0.16", "In 3 (5 O) 3.04 266 259 257 272 0.59", "In 2 (7 O, was 6 O) 3.18 -142 -188 -186 -199 0.19", "O 96 (In2Ga) 3.24 5.28 5.26 4.96 5.45 0.63", "O 104 (In2Ga) 3.27 4.99 5.44 5.03 5.69 0.42", "Ga 42 (4 O) 3.29 -15.3 -15.8 -15.8 -16.4 0.36", "O 144 (In3Ga) 3.34 -1.78 -1.87 -1.77 -1.94 0.65", "In 6 (5 O) 3.35 263 234 231 245 0.74", "O 121 (In3) 3.35 4.57 4.74 4.29 5.03 0.65", "O 170 (In2Ga) 3.43 4.81 4.68 4.46 4.82 0.48", "In 21 (5 O) 3.45 234 221 219 231 0.46", "Ga 53 (4 O) 3.47 -13.8 -14.1 -14.0 -14.5 0.30", "O 136 (InGa2) 3.57 5.80 5.67 5.41 5.82 0.33", "O 157 (In4) 3.67 -1.95 -1.84 -1.72 -1.94 0.75", "O 167 (InGa2) 3.70 6.31 6.36 5.98 6.56 0.25", "O 120 (In3, was In4) 3.74 -1.32 2.43 2.19 2.63 0.29", "O 150 (In2Ga) 3.83 3.80 3.88 3.67 4.02 0.70"]}, "run_times": ["r²SCAN ground state, with core levels and field gradients, in VASP, 2 runs (180 to 181 atoms): 832 to 918 s each on 16 vCPUs (AMD EPYC).", "LAK ground state, with core levels and field gradients, in VASP (181 atoms): 728 s on 16 vCPUs (Intel Xeon).", "HSE06 ground state, with core levels and field gradients, in VASP (181 atoms): 3,139 s on 16 vCPUs (AMD EPYC)."]}